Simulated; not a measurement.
{"formula": "ErV2Al20", "space_group": "Fd-3m", "property": "optical response and colour of a metal", "method": {"name": "r²SCAN", "program": "our DFT code", "known_error": "In our tests on 21 metals, its reflectance near 633 nm missed the measured one by 4 percentage points in the median, but by 19 to 28 in copper, TiN and AuAl₂, and in an earlier test by 38 in VN."}, "notes": ["The spectrum is that of independent particles, without local fields or spin–orbit coupling. The free electrons' damping isn't calculated, but taken as 0.1 eV. The transitions between bands are smeared by 0.1 eV, and their lifetimes, which would smooth peaks and dips, are left out.", "A reflectance is a flat surface's at normal incidence, and the colour is that of its mirror reflection in daylight. They and ε are means over polarisations. The film is free-standing and has that mean ε, and the sunlight is AM1.5G. The sphere is far smaller than the wavelength, and a value for a range is a mean over photon energy.", "The 4f electrons of Er are held in the core, so every transition from or to them is missing.", "The lowest plasmon is taken as the first energy at which ε₁ rises through zero with an ε₂ under 2, or under 5 if that zero is sharp. The strongest peak of energy loss can lie far higher. Over 8 eV ε₁ often grazes zero, so the plasmon can be many eV wide, and another zero could have counted. Its energy hasn't been tested against measurement.", "The remaining notes are on the crystal's structure and ground state.", "Er is calculated as trivalent, with its 4f electrons held in the core, so their moment and levels are left out. Its PAW file is pslibrary's, regenerated with an added f projector that was set by agreement with VASP."], "values": {"unscreened_plasma_energy_of_free_electrons_eV": 2.76, "lowest_plasmon_eV": 16.4, "interband_onset_eV": null, "reflectance_percent": {"450 nm": 64, "550 nm": 66, "633 nm": 68, "650 nm": 69}, "permittivity_at_633_nm": {"ε1": -13, "ε2": 30}, "interband_ε2": {"0.5 eV": 149, "0.75 eV": 124, "1 eV": 96, "1.25 eV": 62, "1.5 eV": 45, "2 eV": 29, "3 eV": 21, "5 eV": 7.6}, "plasmonic_quality_−ε1/ε2_at_633_nm": 0.43, "colour_CIELAB": {"L*": 85, "a*": 0, "b*": 2, "C*": 2}, "sunlight_absorbed_by_an_opaque_piece_percent": 28, "daylight_through_a_10_nm_film_percent": 14, "absorption_of_a_small_sphere_in_water_um2_per_um3": {"400 to 700 nm": 9.8, "700 to 1350 nm": 2.4}, "mean_interband_ε2_from_800_to_2500_nm": 92}, "structure": {"origin_choice": 2, "cell": {"a": 14.377}, "sites": [["Er", "8a", 0.125, 0.125, 0.125], ["V", "16d", 0.5, 0.5, 0.5], ["Al", "16c", 0, 0, 0], ["Al", "48f", 0.4867, 0.125, 0.125], ["Al", "96g", 0.059, 0.059, 0.3253]], "relaxed_in": "r²SCAN", "starting_structure": "a measured one from the Crystallography Open Database"}, "ground_state": {"method": "r²SCAN", "program": "our DFT code", "energy_above_hull_meV_per_atom": 0, "magnetic_order_without_4f_moments": "none"}, "notes_on_the_results": {"notes": ["The mean ε₁ first rises through zero at 0.45 eV, but with an ε₂ of 163 that is too damped to count as a plasmon. The lowest zero that is sharp, or has little loss, is the plasmon at 16.40 eV.", "The mean ε₂ of the transitions between bands is already over 1 at 0.3 eV, the lowest energy that is looked at, so no onset is given. A clear window, in which it stays under 1 just above the plasmon, is looked for only where the plasmon lies under 5 eV.", "The absorption of a small sphere of it in water has no strong, clear peak between 0.5 and 5 eV, but rises to 40 μm² per μm³ by 5 eV. The sphere's plasmon needs ε₁ near −3.5 and a small ε₂."]}, "run_times": {"this_property": ["Our DFT code, r²SCAN single point with independent-particle optics (46 atoms, 5×5×5 k-mesh, 349 bands, k·p interpolation between the k-points): 57 s on 16 vCPUs (AMD EPYC)."]}}